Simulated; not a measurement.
{"defect": "a dangling bond on Si, backed by two N and one O", "passivant": "B in place of the Si", "place": "1.9 Å into the amorphous Si₄O₅N₂ from interface 1, Si(001) under Si₄O₅N₂", "stack": "Si₄O₅N₂ on Si(001)", "series": ["one dangling bond's passivants (at H150, a dangling bond on Si, backed by two N and one O) in a stack of Si₄O₅N₂ on Si(001), by the passivant", "B in place of the Si on the dangling bonds in a stack of Si₄O₅N₂ on Si(001)"], "model": "The clean cell has 236 atoms and is 11.5 × 11.5 Å in the plane. It repeats 18 Å of Si and 11 Å of amorphous Si₄O₅N₂, with no vacuum. In the plane the Si has r²SCAN's lattice constant (a = 5.444 Å). The film is one small, fully bonded network of about 2.4 g/cm³, which stands in for the glass. The channel's atoms with one, two and three bonds to O or N number 4, 4 and 1 at interface 1, and 4, 5 and 3 at interface 2. The cell is one of 48 networks that were annealed by switching bonds under a model of springs, with six H atoms on chosen sorts of site. The learned potential PET-MAD relaxed the lowest, and r²SCAN chose among eight for a low energy, a clean gap, a small field in the channel and a usual density. The cell was aged until 47 anneals and pushes with PET-MAD proposed nothing that r²SCAN put 0.01 eV lower. r²SCAN then relaxed its atoms and its period. A real interface has many local structures, and this is only one.", "method": "Plane-wave PAW DFT in our DFT code, with waves that fade out about a cutoff of 510 eV and end at 561, the one k-point (¼, ¼, ¼) and 0.01 eV of Gaussian smearing. The meta-GGA r²SCAN and the screened hybrid HSE06 each relaxed all the atoms, at a fixed lattice. The learned potential PET-MAD, which knows no charge, relaxed 12 starts of the bare defect and 14 with the passivant, and proposed their forms. Rough neutral single points, and then the relaxed states' orbitals, suggested which charges could be stable with the Fermi level between about -1.6 and 2.7 eV on HSE06's scale below. No charge past ±4 was tried, nor past ±2 in a cell that differs from the clean one only by an O atom or an added H. r²SCAN relaxed the likeliest forms, and any that were built by rule, with the charge +1, 0 or −1 when bare and 0 or −2 with the passivant. HSE06 relaxed the lowest of them, and further starts. Each charge's lowest state was then solved again with a free spin and a search for lower electronic states. A charge counts only if it stays at the defect, and its periodic images are removed by this study's own solution of Komsa and Pasquarello's model for layered dielectrics. The single points are only of the charges that HSE06 holds. So small a cell can't show a shallow level. A layer's band edges are calculated apart, in the same functional on a k-mesh, and lined up by the potential at its inner atoms. They are the bulk material's, and lack a thin layer's confinement, though a monolayer's are those of the lone sheet. A crystal's have r²SCAN's shift from spin–orbit coupling, which nothing else has, and a glass's lie in the tails of its bands. No energy has vibrations or temperature.", "known_errors": "Against 10 measured activation energies of H₂'s reaction with dangling bonds and of the H's loss, with zero-point terms, HSE06 was 0.35 eV off on average (16% of their size). That missed our marks, but beat predicting no change between like cases. The others' mean misses were: HISS 0.36 eV (17%), r²SCAN 0.39 eV (18%). At the Si and Ge of a channel, its barriers counted from H₂ in the gas were on average 0.33 eV too low (21%), and its energies to free an H atom 0.48 eV too high (18%). Some of the measured barriers count from H₂ dissolved in the oxide, which could move that first error by 0.1 eV (6%) either way. Those are all in Si, SiGe, SiC or SiO₂, and no other material's, passivant's or step's energy was checked. r²SCAN's anharmonic X–H stretches were on average 2.6% from 12 measured ones, some of them on free surfaces. That failed our check, as it did no better between like cases than predicting no change. Against 10 measured levels of dangling bonds at Si and SiC under SiO₂, HSE06 was 0.58 eV off on average (28% of the gap). That failed our check, as it did no better between like cases than predicting no change. On Si its +1/0 levels were on average 0.31 eV too low (28%), and its 0/−1 levels 0.13 eV too high (12%). On SiC those of a C adatom over a second-layer C, which may not be the measured centre, were 2.01 eV too high (62%). Against 46 measured levels of main-group defects in bulk crystals, placed in the middle of such stacks' channels, HSE06 gave a value for 43, and was 0.13 eV off on average (7% of the gap). That missed our marks, but beat predicting no change between like cases. Against 24 measured levels of transition metals placed likewise, HSE06 was 0.18 eV off on average (13% of the gap). That passed our check. Against 9 measured levels in insulators, which are less surely assigned, HSE06 gave a value for 7, and was 0.54 eV off on average (8% of the insulator's calculated gap), mostly too low. That missed our marks, but beat predicting no change between like cases. Against 36 measured valence offsets at insulators, HSE06 was 0.73 eV off on average (36% of their size), mostly too low. That missed our marks, but beat predicting no change between like cases. HSE06's isotropic hyperfine couplings were a median of 22% from 9 measured ones. That missed our marks, but beat predicting no change between like cases. A 4×4 k-mesh moved r²SCAN's formation energies of seven defects by up to 0.03 eV (about 1%) in a stack on Si that is 12 Å wide, and a Si vacancy's by 0.18 eV (about 5%) in one of 11 Å. The search for forms had one round unless the method says two, and it can miss a lower one, above all in a glass. After one round, a harder search put some charge over 0.1 eV lower in r²SCAN in 18 of 70 random defects, by 0.55 eV on average (19% of those formation energies) and up to 1.3. After two, a third round did so in 8 of 50 others, by 0.47 eV on average (23% of those formation energies) and up to 1.0. A state with fewer than two unpaired electrons had our DFT code's light search for lower electronic states, and its standard one lowered none of 180 such states. In 139 defects, VASP's r²SCAN levels on the same structures differed by 0.02 eV on average (0.8% of the first layer's HSE06 gap). In 73 cases drawn at random, a wider search from another seed found a passivated form over 0.1 eV lower in r²SCAN for 21, by up to 3.44 eV (74% of its binding energy). In 69 cases, VASP's r²SCAN binding energy on the same structures differed by 0.03 eV on average (0.5%).", "notes": ["Bare: The defect may have further levels in its own layer's wider gap, since a charge whose orbital lies in the bands of Si can't be kept on it here.", "Bare: At a level outside the gap of Si, one of the two charges would in time give its carrier to those bands. It stays at the defect here, since this thin cell's gap is wider or its own atoms hold it.", "With the passivant: Other charges were tried only in r²SCAN, which gave none that HSE06 took up. This cell can't show a shallow level.", "With the passivant: The defect may have further levels in its own layer's wider gap, since a charge whose orbital lies in the bands of Si can't be kept on it here."], "conventions": "Edges, levels and orbitals count from each functional's own valence edge of Si, where that layer comes nearest to the bare defect. A built-in field makes that edge vary with depth, which moves any energy that changes the charge. A binding energy is what it takes to remove the passivant, and a reaction energy is negative where passivation gives energy off. A solid element has its r²SCAN structure, a dense k-mesh, and no spin unless it's Cr, Mn, Fe, Co or Ni. An energy at an edge or at mid-gap has the Fermi level there in Si, and each defect in its lowest held charge. Atoms keep their numbers in the clean stack, added ones follow those, and z runs across the layers. Each near atom is at its periodic image nearest the defect, so a bond may cross the cell's edge. An IAO charge is an atom's charge in our DFT code's intrinsic atomic orbitals.", "band_edges_eV": {"HSE06": {"Si": {"valence": 0.0, "conduction": 1.13}, "amorphous Si₄O₅N₂": {"valence": -2.43, "conduction": 3.57}}, "HISS": {"Si": {"valence": 0.0, "conduction": 1.41}, "amorphous Si₄O₅N₂": {"valence": -2.76, "conduction": 4.1}}, "TASK": {"Si": {"valence": 0.0, "conduction": 1.0}, "amorphous Si₄O₅N₂": {"valence": -2.32, "conduction": 4.3}}, "r²SCAN": {"Si": {"valence": 0.0, "conduction": 0.76}, "amorphous Si₄O₅N₂": {"valence": -2.04, "conduction": 3.0}}, "G₀W₀ from HSE06, in the bulk crystal, on HSE06's scale, with no like correction to the defect's levels": {"known_error": "G₀W₀'s edges aren't shown to be better than the hybrids'. It has no vertex terms or vibrations, its gap of Si is 1.41 eV, or 26% over the 1.12 measured at room temperature, and a start from r²SCAN made seven crystals' gaps 6 to 15% narrower.", "Si": {"valence": -0.55, "conduction": 0.86}}}, "reaction_energy_at_mid-gap_eV": {"exchanging atoms with α-rhombohedral B and Si": {"HSE06": -0.15, "HISS": 0.0, "r²SCAN": -0.28}}, "effect on the gap of Si": {"bare, it has the charge +1 across the gap, as a fixed charge or an ionised donor; with the passivant, it is neutral across the gap": ["HSE06"], "bare, it has a deep level in the gap; with the passivant, it is neutral across the gap": ["HISS", "r²SCAN"]}, "lowest_held_charges_as_the_Fermi_level_rises_through_that_gap": {"bare": {"HSE06": ["+1"], "HISS": ["+1", "0"], "TASK": ["+1", "0"], "r²SCAN": ["+1", "0"]}, "passivated": {"HSE06": ["0"], "HISS": ["0"], "r²SCAN": ["0"]}}, "charge_transition_levels_eV": {"bare": {"+1/0": {"HSE06": 1.13, "HISS": 1.29, "TASK": 0.68, "r²SCAN": 0.69}, "0/−1": {"HSE06": 1.59, "HISS": 1.98, "TASK": 1.59, "r²SCAN": 1.36}}, "passivated": "No deep level was found."}, "agreement_of_the_functionals": {"all_give_the_reaction_with_the_elements_one_sign": true, "all_give_one_effect_on_the_gap": false}, "bare_at_mid-gap_in_HSE06": [{"charge": "+1", "net_spin_moment_mu_B": 0, "atoms": [{"atom": "Si149", "bonds_angstrom": {"O197": 1.597, "N126": 1.69, "N128": 1.751, "N131": 1.891}, "bond_angles_degrees": [86.8, 87.5, 114.0, 119.5, 120.1, 120.6], "iao_charge": 1.62, "iao_charge_in_the_clean_stack": 1.38}], "new_bonds_angstrom": {"N131–Si149": 1.89}, "largest_move_of_a_host_atom_angstrom": {"within 5 Å": 0.8, "beyond": 0.16}, "included_correction_for_periodic_images_eV": 0.1}], "passivated_in_HSE06": [{"charge": "0", "net_spin_moment_mu_B": 0, "atoms": [{"atom": "B237", "bonds_angstrom": {"O197": 1.37, "N126": 1.473, "N128": 1.528}, "bond_angles_degrees": [117.9, 119.4, 122.3], "iao_charge": 0.58}], "new_bonds_angstrom": {"N126–B237": 1.47, "N128–B237": 1.53, "O197–B237": 1.37}, "largest_move_of_a_host_atom_angstrom": {"within 5 Å": 0.29, "beyond": 0.13}, "included_correction_for_periodic_images_eV": 0.0, "near_atoms_angstrom": {"B237": [0.0, 0.0, 0.0], "O197": [-1.03, -0.23, -0.87], "N126": [0.33, 1.38, 0.38], "N128": [0.94, -1.11, 0.47], "Si178": [2.2, -1.16, -0.66], "Si165": [1.92, 1.74, -0.18], "N131": [2.33, 0.46, -1.21], "Si175": [-0.49, 2.46, 1.42], "Si179": [1.43, -1.49, 2.07], "Si111": [-1.62, -0.37, -2.44], "O196": [0.45, -0.55, 2.94], "N136": [1.81, -1.74, -2.2], "O215": [-2.09, 2.45, 1.17], "Si116": [2.05, -0.09, -2.84], "O218": [-0.21, 2.03, 2.96], "O203": [2.89, 1.84, 1.17], "O205": [-1.45, -3.27, -1.19]}}], "charges_tried_and_not_held_with_the_passivant": {"r²SCAN": {"−2": "an electron lay in the stack's own empty states, wholly or in part"}}, "run_times": ["r²SCAN relaxation in our DFT code, 10 runs (235 to 236 atoms): 57 to 280 s each on 16 vCPUs (AMD EPYC, Intel Xeon).", "search of the defect's forms with the learned potential PET-MAD, 2 runs (235 atoms): 239 to 240 s each on 16 vCPUs (AMD EPYC).", "r²SCAN single point with a search for lower states in our DFT code, 5 runs (235 to 236 atoms): 83 to 186 s each on 16 vCPUs (AMD EPYC, Intel Xeon).", "r²SCAN rough single points on the proposed forms in our DFT code, 3 runs (235 atoms): 86 to 109 s each on 16 vCPUs (AMD EPYC, Intel Xeon).", "HSE06 relaxation in our DFT code, 4 runs (235 to 236 atoms): 187 to 463 s each on 16 vCPUs (AMD EPYC, Intel Xeon).", "HSE06 single point with a search for lower states in our DFT code, 4 runs (235 to 236 atoms): 28 to 40 s each on one H200.", "HSE06 relaxation in our DFT code (235 atoms): 16 s on one H200.", "HISS single point with a search for lower states in our DFT code, 4 runs (235 to 236 atoms): 48 to 57 s each on one H200.", "TASK single point with a search for lower states in our DFT code, 4 runs (235 to 236 atoms): 86 to 137 s each on 16 vCPUs (AMD EPYC).", "HSE06 single point with a search for lower states in our DFT code (235 atoms): 562 s on 32 vCPUs (Intel Xeon).", "HISS single point with a search for lower states in our DFT code (235 atoms): 874 s on 32 vCPUs (AMD EPYC 9755)."]}